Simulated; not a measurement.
{"formula": "CaCr2P2", "space_group": "I4/mmm", "property": "surface energy and work function", "of": {"face": "(0 0 1)", "termination": "half a plane of Ca, with P at 1.49 Å beneath it as cut"}, "method": {"name": "r²SCAN on a slab", "program": "dft", "known_error": "In our r²SCAN tests on four faces of Fe and Ni, work functions were 0.25 to 1.0 eV too low, and Fe's mean surface energy matched measurement; other magnets' are untested."}, "notes": ["The slab was started in the crystal's magnetic order, and no other was tried at the face.", "The surface stress is rough: in our test on one face of a metal, it went from 0.8 to 1.9 N/m with the mesh and the thickness.", "The moments are sizes, for each element's outermost atoms, however deep those lie. Each is within a sphere whose radius is about 0.4 of its atom's shortest bond, so a change in that bond at the face changes the value by that alone.", "The cut leaves half of one plane on each side, and a face that ends in a whole plane can have very different values.", "The cut breaks 26.3 Ca–P (3.13 Å) bonds per nm², for the two new faces together.", "The slab is bare and stoichiometric. A learned potential (PET-OMat) chose its cut and starting positions, from which r²SCAN relaxed it. A reconstruction may have been missed, and no other thickness was tried.", "The remaining notes are on the crystal's structure and ground state.", "r²SCAN can give a metal moments that are too large, or that the real one lacks, and can choose the wrong order.", "r²SCAN's large moments on Cr made several metals' volumes over 5% too large in our tests."], "values": {"surface_energy_J_per_m2": 0.85, "work_function_eV": 2.41, "tensile_surface_stress_averaged_over_directions_N_per_m": 0.7, "outer_atoms_move_out_from_slab_middle_A": {"Ca": -0.4}, "moment_within_spheres_of_topmost_atoms_μB": {"Cr": 2.67}, "their_moment_within_spheres_in_the_crystal_μB": {"Cr": 2.65}}, "structure": {"cell": {"a": 3.897, "c": 11.399}, "sites": [["Ca", "2a", 0, 0, 0], ["Cr", "4d", 0, 0.5, 0.25], ["P", "4e", 0, 0, 0.3692]], "relaxed_in": "r²SCAN", "starting_structure": "a calculated one, made by putting other elements into a structure from the Materials Project or the Crystallography Open Database and relaxing it with the learned potential PET-OMat", "slab": {"atoms": 20, "thickness_A": 11.4, "surface_cell": {"a": 3.9, "b": 7.79, "gamma": 90.0}}}, "ground_state": {"method": "r²SCAN", "program": "dft", "energy_above_hull_meV_per_atom": 0, "magnetic_order": "antiferromagnetic"}, "run_times": {"this_property": ["The learned potential PET-OMat, first guess at the structure, which DFT may not use (10 atoms): 7 s on 4 vCPUs (Intel Xeon).", "The learned potential PET-OMat, screening and relaxations of candidate slabs, 3 runs (at most 96 atoms): from 57 s (1 face) to 91 s (13 faces) on 16 vCPUs, summing to 3.6 min.", "r²SCAN relaxation in a fixed cell, 3 runs (spin-polarised, cell with vacuum): from 31 s (20 atoms, 50 k-points, 5 steps) to 1.9 min (40 atoms, 30 k-points, 7 steps) on 16 vCPUs, summing to 3.0 min.", "r²SCAN single point, 6 runs (spin-polarised): from 15 s (10 atoms, 1,260 k-points) to 3.2 min (40 atoms, 56 k-points, cell with vacuum) on 16 vCPUs, summing to 6.8 min.", "Together these used 3.6 vCPU-hours.", "These runs were for 3 cuts of its faces together."]}}